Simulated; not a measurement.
{"formula": "ZrAs2Te", "space_group": "Pm", "property": "spin–orbit splittings at the band edges", "method": {"name": "r²SCAN with spin–orbit coupling", "program": "dft", "known_error": "In our tests on 11 semiconductors with no atom heavier than tellurium, r²SCAN's split-off energies were typically 5% under the measured ones (in Carrier and Wei, arXiv:cond-mat/0403409), while its gaps are usually too narrow, and its spin splittings have had only one test against measurement (Sakano et al., arXiv:1205.3005)."}, "notes": ["The bands, and so the gap, were made self-consistent with spin–orbit coupling, with no atom moved."], "caution": "The crystal's structure or ground state is in some doubt; see the notes after the results.", "structure": {"cell": {"a": 3.793, "b": 3.712, "c": 7.194, "beta": 91.5}, "sites": [["Zr", "1a", 0, 0, 0], ["As", "1a", 0.4665, 0, 0.7117], ["As", "1b", 1.0334, 0.5, 0.6812], ["Te", "1b", 0.5021, 0.5, 0.1863]], "relaxed_in": "r²SCAN+rVV10", "starting_structure": "a calculated one from the Alexandria database"}, "values": {"r²SCAN_gap_without_the_coupling_eV": 0.07, "r²SCAN_gap_with_the_coupling_eV": 0.0}, "ground_state": {"method": "r²SCAN+rVV10", "program": "dft", "energy_above_hull_meV_per_atom": 100, "magnetic_order": "none"}, "notes_on_the_results": {"notes": ["With the coupling any gap is under 0.05 eV in this functional, so there are no band edges to tell of.", "HSE06 with the coupling keeps a gap, of 0.16 eV.", "The remaining notes are on the crystal's structure and ground state.", "In r²SCAN+rVV10, a gap as narrow as this crystal's is often half the real one, or less."]}, "run_times": {"this_property": ["r²SCAN single point, 2 runs (4 atoms): 7 s (100 k-points) and 14 s (360 k-points) on 4 vCPUs (AMD EPYC).", "r²SCAN single point with band energies, 3 runs (4 atoms, 216 k-points): from 14 s (bands at 45 k-points) to 23 s (bands at 345 k-points) on 4 vCPUs (AMD EPYC), summing to 53 s.", "r²SCAN+SOC single point with band energies (4 atoms, 144 k-points, with a search for the band edges over many further k-points): 14 s on 16 vCPUs (AMD EPYC).", "Together these used 8.7 vCPU-minutes."]}}